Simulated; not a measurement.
{"formula": "Ba2PaPuO6", "space_group": "P2_1/c", "property": "relaxed structure and formation energy", "method": {"name": "r²SCAN", "program": "dft", "known_error": "On compounds of Pa to Cm in our tests, with or without rVV10, it missed over 50 measured formation enthalpies by 0.07 to 0.08 eV per atom and 147 volumes by 2.2% on average."}, "notes": ["A learned potential took the relaxation's first steps, and DFT finished it. No distortion of lower symmetry was looked for, except any that an order of spins or orbitals brings, so the crystal may be unstable against one.", "The values with spin–orbit coupling rest on a further run, with no atom moved and the spins started along c. All the others leave it out. With Pa to Cm we haven't tested the coupling's effect on the formation energy against measurement, and it can differ much between functionals and between programs.", "The hull is built from a list of measured and predicted phases of these elements, in the same method. Most of those were relaxed by a learned potential and then loosely by DFT, which in a few left the potential's cell as it was.", "In our tests the cohesive energies of Th to Cm missed by up to 1 eV per atom.", "The density takes Pu's mass number as 244.", "A label such as O1 counts that element's sites, in the structure's order.", "Through its 9 O, Ba shares faces with 1 Pa and 1 Pu, edges with 6 Ba, 3 Pa and 3 Pu, and corners with 6 Ba. Through its 6 O, Pa shares faces with 2 Ba, edges with 6 Ba, and corners with 6 Pu. Through its 6 O, Pu shares faces with 2 Ba, edges with 6 Ba, and corners with 6 Pa.", "The formation energy is relative to bcc Ba, tetragonal Pa, distorted δ-Pu (not its usual form, antiferromagnetic in r²SCAN, unlike the real metal) and O₂ molecules.", "Few compounds of Pa have been made, so a missing competing phase is likelier than usual.", "A partly filled 5f shell has several states in r²SCAN, and a calculation can end in one that is up to 0.1 eV per atom above the lowest, with another gap and another ranking of the magnetic orders.", "The moments on plutonium are the spins alone, without the orbital moment, which opposes the spin and is usually as large or larger. The real moments on plutonium, and their order, may be quite different, or they may vanish. With five 5f electrons plutonium's real moment is about 1 μB at most, and with six it is zero, so a larger spin here doesn't mean a larger real moment.", "Protactinium and plutonium have no stable isotopes, so this crystal is radioactive.", "Its two gaps alone don't show whether spin–orbit coupling has inverted the bands.", "With spin–orbit coupling a gap in r²SCAN is usually too narrow, unless the bands are inverted, so it needn't be nearer the real one than the gap without.", "r²SCAN can choose the wrong magnetic order, or give one to a crystal that really has none."], "caution": "Some of these results are doubtful; see the notes after them.", "structure": {"cell": {"a": 6.265, "b": 6.261, "c": 10.85, "beta": 125.24}, "sites": [["Ba", "4e", 0.2416, 0.0251, 0.7507], ["Pa", "2a", 0, 0, 0], ["Pu", "2d", 0.5, 0, 0.5], ["O", "4e", 0.1648, 0.229, 0.4516], ["O", "4e", 0.2268, 0.7134, 0.4571], ["O", "4e", 0.3229, 0.0234, 0.2385]], "relaxed_in": "r²SCAN", "before_relaxation": {"source": "a guess, made by putting other elements into another crystal's structure, and relaxing or resizing it with learned potentials", "space_group": "P2_1/c", "cell": {"a": 6.273, "b": 6.257, "c": 10.812, "beta": 125.37}, "sites": [["Ba", "4e", 0.2402, 0.0259, 0.7501], ["Pa", "2a", 0, 0, 0], ["Pu", "2d", 0.5, 0, 0.5], ["O", "4e", 0.163, 0.2309, 0.4496], ["O", "4e", 0.2207, 0.7149, 0.454], ["O", "4e", 0.3264, 0.0247, 0.2402]]}}, "values": {"formation_energy_eV_per_atom": -3.511, "energy_above_hull_meV_per_atom": 0, "cohesive_energy_eV_per_atom": 6.58, "band_gap_eV": 0.91, "gap_is_direct": false, "least_direct_gap_eV": 0.92, "density_g_per_cm3": 8.08, "volume_Å3_per_atom": 17.38, "magnetic_order": "ferromagnetic", "kind_of_order_is_decided_in_this_method": false, "net_moment_μB_per_formula_unit": 5.0, "formation_energy_with_spin_orbit_eV_per_atom": -3.514, "band_gap_with_spin_orbit_eV": 0.63, "dimensions_of_bonding": 3, "is_polar": false, "nearest_neighbours_Å": {"Pa–O": 2.18, "Pu–O": 2.33, "Ba–O": 2.68}, "neighbours": {"Ba": "9 O at 2.68 to 3.49 Å [3 more O at 3.62 to 3.72 Å]", "Pa": "6 O (2 at 2.18, 2 at 2.19 and 2 at 2.20 Å) [PaO₆ octahedron]", "Pu": "6 O (2 at 2.33, 2 at 2.34 and 2 at 2.38 Å) [PuO₆ octahedron]", "O1": "1 Pa at 2.20 Å, 1 Pu at 2.34 Å and 3 Ba (1 at 2.72, 1 at 2.93 and 1 at 3.25 Å)", "O2": "1 Pa at 2.19 Å, 1 Pu at 2.33 Å and 3 Ba (1 at 2.74, 1 at 2.96 and 1 at 3.22 Å)", "O3": "1 Pa at 2.18 Å, 1 Pu at 2.38 Å and 3 Ba (1 at 2.68, 1 at 2.89 and 1 at 3.49 Å)"}, "shortest_distances_of_other_pairs_Å": {"Ba–Pu": 3.71, "Ba–Pa": 3.71}, "lowest_mixture_of_other_formulas": [{"formula": "Ba4Pa2O9", "space_group": "P2_1/c", "share_of_atoms": 0.75, "formation_energy_eV_per_atom": -3.489, "structure_is_by_analogy": true}, {"formula": "Pu2O3", "space_group": "Ia-3", "share_of_atoms": 0.25, "formation_energy_eV_per_atom": -3.435, "structure_is_from": "the Materials Project"}], "energy_above_that_mixture_meV_per_atom": -35}, "measured": ["Measured on Ba2PuPaO6 (cubic, Fm-3m): density 8.34 g/cm³."], "notes_on_the_results": {"notes": ["Another state ties with parallel spins, which are shown by convention.", "The lowest orders that were compared lie within 1 meV per magnetic atom of each other, so in this method the crystal would order only below about 10 K, if at all, unless other pairs of spins couple more strongly.", "Learned potentials relaxed some other structures of this formula and put them higher, and DFT didn't calculate them. The nearest is in space group Fm-3m, and is estimated to lie about 65 meV per atom higher.", "The relaxed crystal is itself among the listed phases, one built by analogy with a form of Ba₂CaUO₆.", "The magnetic order is undecided, since the lowest states are too close to rank with confidence.", "The band gap is indirect, from Γ to the zone-boundary point k = (0.5, 0, 0). Both edges of the gap belong to the majority spin. The least direct gap within one spin lies at the zone-boundary point k = (0.5, 0, 0). r²SCAN puts the filled 5f levels of plutonium too high and the empty ones too low, so the real gap may be much wider than r²SCAN's, as it was by 1.5 to 2 eV in our tests of three dioxides. Here k is in the reciprocal axes of the conventional cell."]}, "run_times": {"relaxation_and_ground_state": ["The learned potential PET-OMat, first guess at the structure, which DFT may not use (20 atoms): 17 s on 4 vCPUs (AMD EPYC).", "r²SCAN single point, 4 runs (20 atoms, spin-polarised): from 2.8 min (36 k-points, light settings) to 6.2 min (36 k-points) on 4 vCPUs (Intel Xeon), summing to 16 min.", "r²SCAN single point, 12 runs (spin-polarised): from 52 s (20 atoms, 36 k-points, light settings) to 4.6 min (20 atoms, 108 k-points) on 16 vCPUs (Intel Xeon), summing to 25 min.", "r²SCAN relaxation (20 atoms, 60 k-points, spin-polarised, 7 steps): 7.1 min on 16 vCPUs (Intel Xeon).", "r²SCAN single point with band energies, 3 runs (20 atoms, spin-polarised): from 72 s (36 k-points, bands at 17 k-points) to 3.4 min (108 k-points, bands at 140 k-points) on 16 vCPUs (Intel Xeon), summing to 7.7 min.", "r²SCAN+SOC single point with band energies, 2 runs (20 atoms, 36 k-points): 8.3 min (bands at 17 k-points) and 24 min (with a search for the band edges over many further k-points) on 16 vCPUs (Intel Xeon).", "Together these used 20 vCPU-hours."]}}